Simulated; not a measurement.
{"series": "The resistivity of foreign atoms on the Sc site of Al2Sc", "what_changes": "the foreign element", "about": "These values are gathered from the members' own records, and the series may have further members that aren't given here. A pair of members is compared in the methods that have both. The methods disagree on it if two put it in opposite orders, each by more than any stated margin, and it's otherwise too close to tell if one is within that margin. Signs are counted likewise. A percentage is null where the mean size is within the margin. Agreement between methods doesn't show that they're right.", "quantities": [{"quantity": "the added resistivity in the dilute limit, in µΩ·cm per at.%, as a mean over directions", "methods_and_checks": ["The cold residual resistivity of a lone relaxed defect, by plane-wave PAW DFT, with no spin–orbit coupling. This method passed its lab check on elemental metals. The main method differed from the measured residual resistivities of 67 solutes and vacancies, in 12 elemental metals, by 30% on average, where our limit for passing is 35%. The 6 vacancies were off by a factor of 1.6 on average (5 too high), and the 12 solutes in cobalt by a factor of 1.6 on average (11 too low). The worst was a magnetic solute, too low by a factor of 4.9 in r²SCAN, but within a quarter in three other functionals. The main method differed from 6 less certain values, among them Ru's only two, by a factor of 2.3 on average. We found no measurement for Rh, Ir or a compound."], "members": [{"member": "C beside a vacancy on the Sc site", "note": "A host atom has moved 0.85 Å from its site, so the name says only how the defect began, and the method is less reliable for it. In r²SCAN it's only metastable, since the same atoms are 0.06 eV lower as a pair: C in a hole 3.8 Å from a vacancy on the Sc site.", "r²SCAN": 56.4, "PBEsol": 58.5, "RPBE": 57.2, "LAK": 55.2}, {"member": "N beside a vacancy on the Sc site", "note": "In r²SCAN it's only metastable, since the same atoms are 0.29 eV lower as a pair: N in a hole 3.2 Å from a vacancy on the Sc site.", "r²SCAN": 44.8, "PBEsol": 46.1, "RPBE": 45.4, "LAK": 44.2}, {"member": "O bound to a vacancy on the Sc site", "r²SCAN": 44.7, "PBEsol": 45.7, "RPBE": 45.2, "LAK": 44.5}, {"member": "Cl", "r²SCAN": 30.0, "PBEsol": 29.6, "RPBE": 30.2, "LAK": 30.6}], "agreement": {"margin": 0.1, "all methods": {"on_each_member's_sign": {"agree": 4, "disagree": 0}, "on_each_pair's_order": {"agree": 5, "disagree": 1}}, "PBEsol against r²SCAN": {"on_each_member's_sign": {"agree": 4, "disagree": 0}, "on_each_pair's_order": {"agree": 5, "disagree": 0, "too_close_to_tell": 1}, "mean_difference": 1.0, "mean_absolute_difference_as_percent_of_the_mean_size": 2.7, "mean_absolute_difference_in_changes_between_members_as_percent_of_their_mean_size": 9.8}, "RPBE against r²SCAN": {"on_each_member's_sign": {"agree": 4, "disagree": 0}, "on_each_pair's_order": {"agree": 5, "disagree": 0, "too_close_to_tell": 1}, "mean_difference": 0.525, "mean_absolute_difference_as_percent_of_the_mean_size": 1.2, "mean_absolute_difference_in_changes_between_members_as_percent_of_their_mean_size": 2.4}, "LAK against r²SCAN": {"on_each_member's_sign": {"agree": 4, "disagree": 0}, "on_each_pair's_order": {"agree": 5, "disagree": 0, "too_close_to_tell": 1}, "mean_difference": -0.35, "mean_absolute_difference_as_percent_of_the_mean_size": 1.5, "mean_absolute_difference_in_changes_between_members_as_percent_of_their_mean_size": 7.3}}}]}